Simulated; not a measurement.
{"formula": "ZnSe", "space_group": "P6_3mc", "property": "quasiparticle band gap", "method": {"name": "G₀W₀ from r²SCAN, without phonons or spin–orbit coupling, but for the values that name the coupling", "program": "dft", "known_error": "In our tests on 44 semiconductors without heavy atoms, none an oxide, G₀W₀ from r²SCAN missed the measured band gap by 0.15 eV on average, and was more often too wide."}, "notes": ["For the gap with spin–orbit coupling, each band edge is moved as the coupling moves it in r²SCAN.", "The DFT code gives the quasiparticle levels, and our own scripts extrapolate them in plane waves and k-points and interpolate them onto a denser mesh of k-points."], "values": {"band_gap_eV": 2.78, "gap_type": "direct", "valence_top_at": "Γ", "conduction_bottom_at": "Γ", "least_direct_gap_eV": 2.78, "numerical_error_eV": 0.06, "quasiparticle_weight_at_valence_top": 0.79, "quasiparticle_weight_at_conduction_bottom": 0.81, "gap_between_the_same_states_in_r²SCAN_eV": 1.92, "gap_between_the_same_states_with_bare_exchange_eV": 8.5, "band_gap_with_spin_orbit_eV": 2.66, "least_direct_gap_with_spin_orbit_eV": 2.66}, "measured": ["The measured band gap is 2.87 eV, at 15 K, by transmission spectroscopy, on a single crystal, taken here to be of the form with space group P6_3mc (Liang et al., 1967).", "A measured gap includes the effects of vibrations and of spin–orbit coupling, which usually narrow it, and an optical one is lower again by the exciton's binding. Where the gap is indirect, a value that isn't said to be direct or indirect may be the lowest direct gap.", "Measured: band gap 2.8 eV (wurtzite, 300 K, direct).", "Measured: band gap 2.8 eV (wurtzite).", "Measured: band gap 2.8 eV (wurtzite, 0 K, direct).", "Measured: band gap 2.83 eV (wurtzite, 300 K, direct)."], "structure": {"cell": {"a": 4, "c": 6.57}, "sites": [["Zn", "2b", "1/3", "2/3", 0], ["Se", "2b", "1/3", "2/3", 0.374]], "relaxed_in": "r²SCAN", "starting_structure": "a measured one from the Crystallography Open Database"}, "ground_state": {"method": "r²SCAN", "program": "dft", "energy_above_hull_meV_per_atom": 0, "band_gap_eV": 1.92, "magnetic_order": "none"}, "notes_on_the_results": {"notes": ["On 144 k-points, with the screening and the empty bands cut off at 100 eV, G₀W₀'s gap is an unconverged 2.76 eV. Extrapolating the mesh, from 64 and 144 points, changes that by +0.02 eV. Extrapolating the basis, by runs with harder PAW files and cutoffs of up to 400 eV on a coarser mesh, and by a remainder that is fitted to higher cutoffs in small cells, changes it by 0.00 eV. The numerical error is about ±0.06 eV, mostly from the basis."]}, "run_times": {"this_property": ["G₀W₀@r²SCAN quasiparticle energies with their ground state, 6 runs (4 atoms): from 6 s (2×2×2 k-mesh, 235 bands, 100 eV screening cutoff) to 59 s (2×2×2 k-mesh, 1,690 bands, 400 eV screening cutoff) on 4 vCPUs (AMD EPYC), summing to 2.7 min.", "r²SCAN single point with band energies (4 atoms, 144 k-points, bands at 23 k-points): 6 s on 4 vCPUs (AMD EPYC).", "r²SCAN+SOC single point with band energies (4 atoms, 144 k-points, with a search for the band edges over many further k-points): 8 s on 16 vCPUs (AMD EPYC).", "Together these used 13 vCPU-minutes."]}}